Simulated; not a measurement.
{"material": "amorphous SiO₂/largely crystalline HfO₂ with an oxide layer of 50% V and 50% Y", "family": "dipole layers between amorphous silica and largely crystalline hafnia", "design": {"dopant": "V", "codopant": "Y", "share": 50}, "added_cations_1e14_per_cm2": {"V": 3.63, "Y": 3.63}, "method": "Learned potentials made this structure. NEP89 quenched the two films, and PET-MAD relaxed them, and then, with every mass set to 25 u, melted the middle of the stack at 5000 K, held it at 3200 K for 4.5 ps, cooled it to 1400 K in 9 ps and then to 100 K, and relaxed it. r²SCAN at 500 eV (PAW, Γ point, dipole correction) then relaxed it for up to 12 steps, towards 0.12 eV/Å. Atoms tagged 0 stayed where the potentials put them, and those tagged 2 moved as one body. The undoped stacks' and crystalline oxides' values were calculated beforehand in the DFT code, with the same PAW files. A threshold shift is the vacuum step of a blank, which is the same stack with a layer of HfO₂, less this stack's.", "check_against_measurements": "This method missed its check: for six elements, differences between mean shifts were 0.32 V off, where 0.25 was allowed and predicting no change gives 0.44. That supports a large change's direction, and not its size. The other quantities are unchecked. No measured shift was compared for V. Measured with Y alone, in other stacks: −0.14 V for 0.1 nm of its oxide, and −0.22 V for 0.7 nm (Zheng et al., IEEE Transactions on Electron Devices, 2022).", "limits": "There is no silicon channel, gate metal or fixed charge, and the layer was put at the interface by hand. The potentials have no explicit long-range electrostatics. PET-MAD's energies favour large dipoles more than r²SCAN's do, so it probably exaggerates differences between layers. The slab's free faces can set its gap. The melt's height is fixed by an assumed volume for each oxide, which the added thickness mostly repeats.", "note": "This is one small glass. Its step scatters from glass to glass by 0.6 to 1.2 V, depending on the layer, so only the mean of many is a prediction. A state's shares are as the DFT code divides it among the atoms, and another division would give other shares.", "zero_of_the_shifts": "The blank only adds HfO₂ to HfO₂, which should shift nothing, yet its vacuum step lies 0.26 ± 0.05 V from that of the stack with no layer, for an unknown cause. So the zero of these shifts is unsure by about that much, and those from the blank were mostly more negative than the measured ones. This layer's mean shift is negative from the blank and positive from the stack with no layer, so the calculation doesn't show which way it moves a threshold.", "threshold_shift_of_all_cells_V": {"mean": -0.261, "standard_error": 0.068, "cells": 127, "mean_from_the_stack_with_no_layer": 0.007}, "r2SCAN": {"vacuum_step_hafnia_less_silica_eV": -1.06, "slab_gap_eV": 2.631, "highest_filled_state_shares": {"O": 0.95, "Si": 0.0, "Hf": 0.04, "Y": 0.0, "V": 0.0}, "lowest_empty_state_shares": {"O": 0.28, "Si": 0.01, "Hf": 0.01, "Y": 0.01, "V": 0.69}, "threshold_shift_V": -0.484, "largest_force_left_eV_per_angstrom": 0.962, "dopants": {"V": {"effective_coordination_number": 3.84, "oxygen_bond_angstrom": 1.715, "share_of_its_oxygens_on_Si": 0.25, "share_of_its_oxygens_on_Hf": 0.5}, "Y": {"effective_coordination_number": 5.17, "oxygen_bond_angstrom": 2.259, "share_of_its_oxygens_on_Si": 0.45, "share_of_its_oxygens_on_Hf": 0.4}}, "Si_O_Si_bridges": 41, "oxygens_on_one_Si": 13, "O_O_bonds": 0}, "structure_from_the_learned_potentials": {"cell_angstrom": [10.5, 10.5, 30.0], "elements": "O Si Si Si O O O Si O O O O O O O Si O O Si Si O O Si O O Si O O Si O Si O Si O Si O O O Si O O O O O Si Si O O O Si O O O O Si O O Si O O O O O Si O Si O Si Si Si O O O O O Hf O Hf O O Hf Hf Hf Hf Hf O O O Hf O O O O Hf O Hf O O O O O O O O O O O O O Hf O Hf Hf O Hf Hf O O O O Hf Hf O O O Hf O O Hf O Hf Hf Hf O O O Hf O O O O Hf O O O O O Y O O Y O V O O O O V Y Y O O O V V O O O", "tags": "111010100110101011000100100011101000011111101111011010101000010100111010111121111111212121222221221212221222122122211111211122211122221122122121111111111111111111111111", "positions_angstrom": [[0.759, 7.854, 13.469], [5.82, 8.788, 10.365], [2.035, 5.772, 11.312], [6.634, 8.382, 7.659], [2.616, 8.27, 18.816], [3.826, 2.789, 8.974], [7.77, 0.934, 12.466], [9.465, 2.589, 8.426], [0.504, 2.255, 7.963], [9.053, 4.29, 12.762], [3.128, 6.407, 12.282], [0.215, 10.23, 7.92], [4.33, 8.379, 10.183], [9.564, 5.928, 6.239], [9.072, 9.34, 13.595], [0.152, 10.073, 6.285], [0.586, 2.809, 12.103], [6.841, 3.047, 11.273], [8.408, 1.641, 5.99], [4.251, 2.934, 7.434], [5.741, 6.997, 7.66], [3.842, 7.45, 14.496], [5.97, 5.375, 7.581], [7.142, 5.053, 6.518], [7.001, 5.583, 11.521], [5.689, 0.572, 6.252], [8.088, 7.968, 7.115], [10.138, 7.206, 8.55], [0.117, 1.685, 11.057], [0.619, 4.022, 14.585], [6.279, 4.445, 10.62], [8.391, 1.663, 7.624], [3.506, 3.418, 10.443], [6.766, 9.087, 9.101], [2.854, 0.858, 6.297], [1.548, 0.157, 5.625], [4.211, 0.313, 5.582], [1.27, 1.023, 10.132], [10.296, 7.112, 10.138], [6.065, 8.224, 15.735], [4.712, 4.391, 10.912], [8.805, 6.856, 13.024], [2.275, 4.465, 10.381], [4.683, 4.481, 7.135], [9.829, 8.115, 12.812], [4.53, 7.899, 15.888], [1.376, 6.873, 10.354], [9.468, 2.263, 10.034], [3.076, 2.492, 6.372], [6.689, 2.119, 12.606], [0.955, 5.318, 12.486], [6.43, 4.784, 9.017], [9.877, 8.319, 11.159], [9.149, 4.119, 8.03], [8.551, 5.646, 11.998], [2.651, 0.53, 7.908], [6.223, 8.896, 11.865], [9.586, 7.378, 7.016], [9.504, 0.503, 5.591], [8.792, 3.213, 5.591], [6.974, 1.133, 5.401], [3.215, 2.33, 11.59], [6.045, 9.573, 6.746], [3.655, 1.37, 12.84], [5.433, 1.809, 7.288], [8.686, 4.574, 6.536], [10.228, 0.487, 12.052], [9.098, 0.38, 13.17], [0.138, 4.025, 13.048], [1.196, 0.878, 8.541], [1.812, 2.101, 16.918], [10.424, 8.464, 6.119], [8.773, 4.386, 16.053], [6.714, 0.126, 18.592], [1.528, 2.668, 20.598], [8.552, 6.723, 19.322], [10.178, 1.32, 22.784], [3.185, 4.091, 20.415], [4.857, 8.074, 20.936], [8.436, 5.235, 20.778], [4.954, 1.477, 19.103], [10.204, 4.053, 20.404], [10.092, 9.402, 20.502], [6.579, 9.236, 20.45], [6.678, 5.099, 24.172], [1.403, 5.201, 20.871], [4.93, 9.051, 24.537], [5.0, 0.057, 20.588], [4.93, 7.683, 23.066], [3.468, 4.134, 16.123], [3.174, 3.849, 22.586], [6.678, 6.567, 22.778], [10.182, 3.848, 22.589], [10.178, 5.098, 24.175], [3.176, 1.32, 22.781], [8.344, 1.432, 19.202], [4.925, 3.802, 24.537], [1.431, 9.048, 24.538], [9.326, 1.353, 14.527], [10.177, 6.568, 22.782], [10.003, 0.268, 18.901], [1.43, 3.801, 24.549], [1.427, 0.99, 24.599], [8.428, 0.994, 24.598], [8.437, 7.952, 20.983], [8.425, 6.246, 24.596], [6.685, 3.846, 22.589], [4.929, 0.992, 24.591], [3.19, 0.417, 18.952], [4.929, 2.433, 23.066], [6.686, 9.096, 22.583], [1.322, 1.242, 18.989], [1.428, 7.682, 23.064], [1.427, 6.244, 24.596], [8.429, 7.685, 23.064], [1.328, 6.667, 19.432], [1.5, 7.478, 16.385], [10.168, 8.002, 19.052], [10.239, 5.48, 18.931], [1.457, 7.937, 21.004], [10.178, 10.345, 24.169], [3.235, 9.381, 20.481], [1.368, 10.441, 20.595], [5.094, 5.087, 19.798], [3.18, 6.568, 22.782], [6.681, 10.348, 24.168], [10.18, 9.097, 22.582], [8.522, 2.673, 20.856], [6.713, 4.082, 20.45], [8.286, 10.478, 20.664], [1.428, 2.435, 23.073], [8.43, 2.437, 23.071], [3.177, 10.344, 24.168], [8.433, 3.802, 24.548], [8.298, 1.852, 16.925], [8.351, 6.954, 17.016], [3.177, 5.097, 24.173], [6.682, 1.319, 22.779], [7.012, 0.188, 15.33], [4.93, 6.245, 24.599], [8.432, 9.051, 24.54], [4.46, 5.021, 17.75], [3.178, 9.096, 22.581], [4.901, 2.743, 20.947], [3.224, 2.017, 14.312], [6.957, 2.741, 14.131], [2.751, 5.418, 18.778], [7.416, 9.034, 17.019], [6.962, 7.998, 18.899], [3.691, 9.265, 16.351], [10.318, 2.936, 16.381], [6.088, 5.05, 16.358], [7.668, 5.362, 16.849], [1.199, 10.101, 17.225], [3.176, 10.37, 12.723], [4.227, 6.824, 17.056], [10.154, 2.766, 18.704], [2.2, 8.807, 17.161], [4.046, 8.445, 12.474], [1.921, 6.362, 14.396], [5.268, 1.425, 12.721], [9.414, 5.828, 10.628], [7.512, 5.029, 18.537], [3.326, 2.424, 16.04], [7.7, 1.639, 15.33], [3.699, 3.095, 18.722], [4.638, 1.714, 16.775], [6.656, 2.666, 19.026]]}, "structure_after_r2SCAN": {"cell_angstrom": [10.5, 10.5, 30.0], "elements": "O Si Si Si O O O Si O O O O O O O Si O O Si Si O O Si O O Si O O Si O Si O Si O Si O O O Si O O O O O Si Si O O O Si O O O O Si O O Si O O O O O Si O Si O Si Si Si O O O O O Hf O Hf O O Hf Hf Hf Hf Hf O O O Hf O O O O Hf O Hf O O O O O O O O O O O O O Hf O Hf Hf O Hf Hf O O O O Hf Hf O O O Hf O O Hf O Hf Hf Hf O O O Hf O O O O Hf O O O O O Y O O Y O V O O O O V Y Y O O O V V O O O", "tags": "111010100110101011000100100011101000011111101111011010101000010100111010111121111111212121222221221212221222122122211111211122211122221122122121111111111111111111111111", "positions_angstrom": [[0.672, 7.81, 13.407], [5.688, 8.949, 10.286], [1.987, 5.797, 11.176], [6.634, 8.382, 7.659], [2.398, 8.521, 18.329], [3.826, 2.789, 8.974], [7.504, 0.792, 12.262], [9.465, 2.589, 8.426], [0.504, 2.255, 7.963], [9.058, 4.261, 12.652], [3.1, 6.456, 12.096], [0.215, 10.23, 7.92], [4.177, 8.871, 9.974], [9.564, 5.928, 6.239], [8.938, 9.342, 13.565], [0.152, 10.073, 6.285], [0.55, 2.684, 12.174], [6.64, 2.913, 11.051], [8.408, 1.641, 5.99], [4.251, 2.934, 7.434], [5.741, 6.997, 7.66], [3.736, 7.622, 14.241], [5.97, 5.375, 7.581], [7.142, 5.053, 6.518], [6.942, 5.472, 11.546], [5.689, 0.572, 6.252], [8.088, 7.968, 7.115], [10.138, 7.206, 8.55], [0.07, 1.65, 11.037], [0.546, 4.208, 14.513], [6.204, 4.41, 10.586], [8.391, 1.663, 7.624], [3.448, 3.508, 10.366], [6.766, 9.087, 9.101], [2.854, 0.858, 6.297], [1.548, 0.157, 5.625], [4.211, 0.313, 5.582], [1.251, 1.012, 10.13], [10.199, 7.152, 10.139], [5.984, 8.628, 15.216], [4.633, 4.492, 10.853], [8.708, 6.823, 13.018], [2.225, 4.549, 10.173], [4.683, 4.481, 7.135], [9.727, 8.094, 12.81], [4.504, 8.162, 15.543], [1.286, 6.975, 10.362], [9.463, 2.32, 10.032], [3.076, 2.492, 6.372], [6.504, 2.055, 12.436], [0.973, 5.241, 12.34], [6.43, 4.784, 9.017], [9.729, 8.327, 11.16], [9.149, 4.119, 8.03], [8.487, 5.618, 11.97], [2.651, 0.53, 7.908], [5.952, 8.836, 11.795], [9.586, 7.378, 7.016], [9.504, 0.503, 5.591], [8.792, 3.213, 5.591], [6.974, 1.133, 5.401], [3.102, 2.469, 11.52], [6.045, 9.573, 6.746], [3.448, 1.492, 12.779], [5.433, 1.809, 7.288], [8.686, 4.574, 6.536], [10.009, 0.394, 11.841], [8.876, 0.338, 12.958], [0.123, 4.007, 12.973], [1.196, 0.878, 8.541], [1.585, 2.382, 16.703], [10.424, 8.464, 6.119], [8.204, 4.248, 15.511], [6.612, 0.288, 18.091], [1.428, 2.761, 20.194], [8.322, 6.835, 18.602], [10.006, 1.404, 22.222], [3.032, 4.263, 19.886], [4.712, 8.197, 20.355], [8.227, 5.307, 19.981], [4.844, 1.617, 18.538], [10.003, 4.212, 19.943], [9.966, 9.401, 19.943], [6.449, 9.342, 19.87], [6.506, 5.183, 23.611], [1.183, 5.32, 20.173], [4.757, 9.135, 23.975], [4.89, 0.171, 20.019], [4.757, 7.767, 22.505], [3.335, 4.449, 15.79], [3.001, 3.932, 22.025], [6.506, 6.651, 22.216], [10.009, 3.932, 22.028], [10.005, 5.181, 23.614], [3.004, 1.403, 22.22], [8.221, 1.507, 18.762], [4.753, 3.886, 23.976], [1.258, 9.132, 23.977], [9.189, 1.438, 14.144], [10.005, 6.651, 22.22], [9.889, 0.327, 18.427], [1.258, 3.885, 23.988], [1.255, 1.074, 24.037], [8.256, 1.078, 24.036], [8.268, 7.96, 20.369], [8.252, 6.33, 24.034], [6.513, 3.93, 22.028], [4.757, 1.076, 24.029], [3.028, 0.628, 18.49], [4.756, 2.517, 22.504], [6.513, 9.18, 22.022], [1.152, 1.369, 18.648], [1.255, 7.766, 22.502], [1.254, 6.328, 24.035], [8.256, 7.768, 22.503], [1.154, 6.799, 18.694], [1.418, 7.332, 16.225], [9.94, 8.054, 18.386], [10.057, 5.451, 18.118], [1.153, 7.956, 20.394], [10.006, 10.428, 23.608], [3.13, 9.55, 19.962], [1.224, 10.5, 20.158], [4.885, 5.278, 19.543], [3.007, 6.652, 22.22], [6.508, 10.432, 23.607], [10.008, 9.181, 22.021], [8.299, 2.78, 20.396], [6.486, 4.169, 19.946], [8.16, 10.521, 20.181], [1.255, 2.519, 22.511], [8.258, 2.521, 22.509], [3.005, 10.428, 23.607], [8.261, 3.886, 23.986], [8.541, 2.021, 16.658], [8.185, 7.021, 16.3], [3.005, 5.18, 23.612], [6.509, 1.402, 22.217], [6.894, 0.676, 15.189], [4.757, 6.328, 24.038], [8.259, 9.135, 23.978], [4.528, 5.32, 17.376], [3.005, 9.18, 22.02], [4.743, 2.817, 20.382], [2.96, 2.262, 14.168], [6.903, 2.912, 13.776], [2.74, 5.656, 18.279], [7.483, 9.279, 16.397], [6.897, 8.214, 18.232], [3.55, 9.454, 15.965], [10.185, 3.704, 16.498], [5.781, 5.412, 15.442], [7.276, 5.552, 16.07], [0.957, 10.114, 16.55], [2.866, 10.531, 12.666], [4.38, 7.162, 16.803], [10.028, 2.828, 18.502], [2.024, 8.913, 16.64], [3.69, 8.617, 12.229], [1.992, 6.282, 14.244], [5.064, 1.426, 12.705], [9.33, 5.859, 10.599], [6.755, 5.376, 17.765], [3.122, 2.721, 15.861], [7.787, 2.019, 15.071], [3.654, 3.339, 18.174], [4.47, 1.874, 16.375], [6.559, 2.834, 18.475]]}, "run_times": ["melt and quench of 2 cells with the learned potential PET-MAD, 64 runs (168 atoms): 2,280 to 5,525 s each on 4 vCPUs (AMD EPYC, Intel Xeon).", "r²SCAN relaxation, 128 runs (168 atoms): 89 to 735 s each on 16 vCPUs (AMD EPYC, Intel Xeon).", "HSE06 single point, 4 runs (168 atoms): 454 to 712 s each on 16 vCPUs (AMD EPYC)."]}